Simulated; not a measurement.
{"material": "amorphous SiO₂/largely crystalline HfO₂ with an oxide layer of 50% Gd and 50% Yb", "family": "dipole layers between amorphous silica and largely crystalline hafnia", "design": {"dopant": "Gd", "codopant": "Yb", "share": 50}, "added_cations_1e14_per_cm2": {"Gd": 3.63, "Yb": 3.63}, "method": "Learned potentials made this structure. NEP89 quenched the two films, and PET-MAD relaxed them, and then, with every mass set to 25 u, melted the middle of the stack at 5000 K, held it at 3200 K for 4.5 ps, cooled it to 1400 K in 9 ps and then to 100 K, and relaxed it. r²SCAN in VASP at 420 eV (PAW, Γ point, dipole correction) then relaxed it for up to 12 steps, towards 0.12 eV/Å. Atoms tagged 0 stayed where the potentials put them, and those tagged 2 moved as one body. A threshold shift is the vacuum step of a blank, which is the same stack with a layer of HfO₂, less this stack's. The learned potential is poor for open 4f shells, so it melted Y in place of Gd, and only the DFT relaxation tells the two apart. There Gd is trivalent, with its 4f electrons held in the core, so their levels are left out of the gap. The learned potential is poor for open 4f shells, so it melted Lu in place of Yb, and only the DFT relaxation tells the two apart. There Yb is trivalent, with its 4f electrons held in the core, so their levels are left out of the gap. Our DFT code has no PAW file of Eu, Gd or Yb with 4f in the core, so VASP calculated these cells. The undoped ones are our DFT code's.", "check_against_measurements": "This method missed its check: for six elements, differences between mean shifts were 0.32 V off, where 0.25 was allowed and predicting no change gives 0.44. That supports a large change's direction, and not its size. The other quantities are unchecked. Measured with Gd alone, in other stacks: about −0.35 V from a cap of unknown dose, though +0.11 V without the gate's silicon overlayer (Caraveo-Frescas et al., Applied Physics Letters, 2012). No measured shift was compared for Yb.", "limits": "There is no silicon channel, gate metal or fixed charge, and the layer was put at the interface by hand. The potentials have no explicit long-range electrostatics. PET-MAD's energies favour large dipoles more than r²SCAN's do, so it probably exaggerates differences between layers. The slab's free faces can set its gap. The melt's height is fixed by an assumed volume for each oxide, which the added thickness mostly repeats.", "note": "This is one small glass. Its step scatters from glass to glass by 0.6 to 1.2 V, depending on the layer, so only the mean of many is a prediction. A state's shares are of its weight inside VASP's PAW spheres, and another division would give other shares.", "zero_of_the_shifts": "The blank only adds HfO₂ to HfO₂, which should shift nothing, yet its vacuum step lies 0.26 ± 0.05 V from that of the stack with no layer, for an unknown cause. So the zero of these shifts is unsure by about that much, and those from the blank were mostly more negative than the measured ones.", "threshold_shift_of_all_cells_V": {"mean": -0.424, "standard_error": 0.083, "cells": 128, "mean_from_the_stack_with_no_layer": -0.159}, "r2SCAN": {"vacuum_step_hafnia_less_silica_eV": 0.028, "slab_gap_eV": 3.394, "highest_filled_state_shares": {"Si": 0.0, "O": 0.92, "Hf": 0.08, "Yb": 0.0, "Gd": 0.0}, "lowest_empty_state_shares": {"Si": 0.0, "O": 0.14, "Hf": 0.85, "Yb": 0.01, "Gd": 0.0}, "threshold_shift_V": -1.188, "largest_force_left_eV_per_angstrom": 0.192, "dopants": {"Gd": {"effective_coordination_number": 5.48, "oxygen_bond_angstrom": 2.308, "share_of_its_oxygens_on_Si": 0.63, "share_of_its_oxygens_on_Hf": 0.42}, "Yb": {"effective_coordination_number": 5.4, "oxygen_bond_angstrom": 2.19, "share_of_its_oxygens_on_Si": 0.38, "share_of_its_oxygens_on_Hf": 0.62}}, "Si_O_Si_bridges": 39, "oxygens_on_one_Si": 18, "O_O_bonds": 0}, "structure_from_the_learned_potentials": {"cell_angstrom": [10.5, 10.5, 30.0], "elements": "Si Si O O Si O Si O Si Si O O O O O O Si O O Si O O Si O O O O O Si O O O O Si O O Si Si O O Si O Si Si O O Si Si O O O O O O Si O O O O O O O Si O O Si O Si Si O O Si O O O O O O Hf O Hf O O O Hf O O O O O O O Hf O O Hf O O O Hf O Hf Hf Hf Hf O Hf O Hf Hf O Hf O O O O O Hf O O Hf Hf O O Hf Hf O O O O O O O O O Hf Hf O O O Hf O Hf Hf O O Yb O Gd O O Gd O Yb Yb O Gd O O O Gd Yb O O", "tags": "01010000111000011101111001001111111001100001110001010110001110011110111022211112211121111122122211112122122121122121211221212111121112221121111211111111111111111111", "positions_angstrom": [[4.026, 0.804, 6.46], [9.285, 5.481, 11.059], [7.85, 9.579, 5.614], [6.365, 7.931, 12.205], [6.425, 9.243, 6.371], [7.815, 1.216, 8.828], [9.622, 6.257, 6.289], [5.628, 2.714, 9.107], [5.716, 7.396, 13.632], [2.595, 2.72, 11.099], [2.171, 5.622, 12.242], [0.784, 2.546, 5.769], [5.471, 4.987, 5.82], [0.204, 5.222, 5.589], [9.85, 6.064, 7.908], [8.098, 6.192, 10.207], [7.224, 2.568, 9.407], [3.577, 2.466, 12.408], [6.724, 6.075, 7.881], [7.141, 5.366, 9.221], [10.152, 4.565, 10.014], [3.53, 4.016, 10.53], [4.112, 1.064, 18.772], [9.876, 7.841, 5.942], [8.093, 5.905, 5.78], [6.306, 8.321, 14.864], [2.8, 4.302, 5.708], [1.184, 4.244, 7.782], [9.849, 9.222, 13.487], [7.595, 2.602, 10.947], [1.557, 6.219, 9.564], [2.522, 1.879, 9.713], [8.692, 2.263, 13.241], [4.698, 4.02, 9.39], [5.738, 5.104, 10.044], [3.598, 0.368, 7.993], [8.024, 10.09, 8.737], [1.442, 6.541, 11.161], [4.116, 7.088, 13.529], [4.524, 2.376, 6.304], [1.084, 0.961, 6.072], [5.212, 10.276, 5.987], [9.383, 9.387, 6.184], [7.204, 9.307, 11.721], [6.208, 3.376, 12.933], [4.615, 6.077, 16.617], [1.238, 4.073, 6.17], [2.177, 0.593, 8.782], [4.113, 4.438, 7.961], [7.474, 8.291, 18.277], [6.049, 7.687, 5.973], [2.055, 7.997, 11.492], [2.629, 0.649, 5.591], [7.976, 9.397, 10.242], [7.758, 3.255, 12.412], [6.734, 9.429, 7.974], [9.28, 9.691, 7.789], [1.032, 0.646, 7.66], [7.803, 3.942, 8.756], [1.148, 2.876, 11.718], [10.34, 6.604, 11.557], [10.432, 10.447, 5.49], [4.257, 4.004, 6.403], [8.34, 9.366, 12.908], [8.612, 4.659, 12.268], [2.711, 10.323, 14.073], [1.714, 9.997, 9.903], [0.467, 5.274, 8.802], [1.669, 9.555, 11.452], [6.207, 0.041, 11.815], [2.717, 10.334, 12.425], [6.55, 6.152, 6.287], [5.656, 9.94, 23.698], [8.122, 8.52, 22.355], [3.106, 10.063, 23.811], [9.854, 10.221, 14.804], [4.277, 10.355, 14.429], [0.391, 1.357, 21.757], [3.355, 7.289, 17.769], [0.129, 10.091, 23.854], [9.958, 1.517, 23.501], [6.169, 5.833, 14.033], [0.342, 8.315, 21.738], [6.319, 4.653, 18.502], [9.725, 4.854, 23.368], [10.076, 2.68, 15.509], [10.43, 1.316, 17.839], [9.884, 10.192, 19.801], [5.481, 5.078, 21.633], [0.384, 5.046, 21.623], [3.218, 6.721, 23.738], [8.146, 4.668, 22.184], [6.183, 2.684, 17.631], [0.722, 3.18, 23.647], [8.591, 6.546, 23.829], [6.878, 10.125, 22.128], [6.316, 1.162, 14.921], [9.942, 6.792, 19.021], [4.779, 8.727, 17.415], [5.629, 9.987, 15.959], [5.686, 1.464, 21.892], [5.74, 8.652, 19.487], [4.361, 8.403, 23.249], [2.051, 3.176, 22.122], [8.394, 10.251, 18.498], [2.874, 8.43, 21.835], [1.762, 10.126, 22.204], [9.923, 9.093, 17.465], [4.413, 1.217, 23.502], [0.922, 1.229, 19.618], [1.738, 6.823, 19.946], [9.783, 8.196, 23.406], [0.531, 6.606, 23.71], [5.562, 8.501, 21.556], [2.951, 4.968, 21.894], [1.425, 3.157, 20.122], [5.939, 1.907, 24.509], [4.742, 4.921, 19.732], [7.124, 6.777, 20.321], [8.808, 3.126, 24.21], [7.087, 6.495, 22.311], [0.773, 5.04, 19.391], [8.197, 1.036, 22.78], [2.559, 1.215, 18.3], [4.48, 5.104, 23.403], [8.075, 6.145, 18.743], [4.992, 3.57, 16.225], [4.491, 10.276, 19.629], [4.599, 6.909, 19.403], [3.637, 3.181, 23.572], [1.789, 10.051, 20.197], [0.812, 4.146, 17.528], [9.203, 4.4, 18.978], [5.71, 6.933, 23.685], [2.891, 1.312, 21.98], [1.844, 6.63, 22.14], [9.533, 3.13, 17.369], [7.122, 10.113, 20.063], [6.169, 4.459, 24.189], [4.711, 2.607, 19.191], [6.245, 5.192, 15.955], [3.009, 5.012, 18.71], [0.567, 8.493, 19.373], [6.998, 2.974, 23.27], [0.267, 9.715, 12.24], [1.925, 8.766, 17.875], [5.31, 1.345, 13.082], [7.858, 6.21, 16.679], [8.542, 8.181, 15.983], [10.124, 7.779, 14.199], [2.04, 9.06, 14.822], [4.19, 4.733, 12.883], [2.553, 4.385, 14.463], [1.019, 10.26, 16.499], [8.391, 1.355, 15.059], [2.108, 6.45, 16.368], [1.936, 6.901, 14.287], [7.614, 10.138, 16.465], [1.937, 1.083, 14.747], [7.918, 1.75, 18.156], [1.002, 2.858, 13.854], [2.899, 4.434, 16.599], [5.075, 0.94, 17.388], [7.638, 3.526, 16.36]]}, "structure_after_r2SCAN": {"cell_angstrom": [10.5, 10.5, 30.0], "elements": "Si Si O O Si O Si O Si Si O O O O O O Si O O Si O O Si O O O O O Si O O O O Si O O Si Si O O Si O Si Si O O Si Si O O O O O O Si O O O O O O O Si O O Si O Si Si O O Si O O O O O O Hf O Hf O O O Hf O O O O O O O Hf O O Hf O O O Hf O Hf Hf Hf Hf O Hf O Hf Hf O Hf O O O O O Hf O O Hf Hf O O Hf Hf O O O O O O O O O Hf Hf O O O Hf O Hf Hf O O Yb O Gd O O Gd O Yb Yb O Gd O O O Gd Yb O O", "tags": "01010000111000011101111001001111111001100001110001010110001110011110111022211112211121111122122211112122122121122121211221212111121112221121111211111111111111111111", "positions_angstrom": [[4.026, 0.804, 6.46], [9.33, 5.509, 11.059], [7.85, 9.579, 5.614], [6.573, 8.015, 12.195], [6.425, 9.243, 6.371], [7.815, 1.216, 8.828], [9.622, 6.257, 6.289], [5.628, 2.714, 9.107], [5.943, 7.522, 13.633], [2.66, 2.74, 11.075], [2.192, 5.606, 12.287], [0.784, 2.546, 5.769], [5.471, 4.987, 5.82], [0.204, 5.222, 5.589], [9.85, 6.064, 7.908], [8.119, 6.175, 10.204], [7.24, 2.593, 9.351], [3.664, 2.492, 12.373], [6.724, 6.075, 7.881], [7.171, 5.361, 9.205], [10.148, 4.561, 10.006], [3.553, 4.04, 10.493], [4.678, 1.312, 18.825], [9.876, 7.841, 5.942], [8.093, 5.905, 5.78], [6.508, 8.484, 14.839], [2.8, 4.302, 5.708], [1.184, 4.244, 7.782], [10.098, 9.375, 13.411], [7.628, 2.757, 10.87], [1.577, 6.188, 9.581], [2.52, 1.878, 9.707], [8.614, 2.2, 13.134], [4.721, 4.032, 9.376], [5.765, 5.108, 10.041], [3.598, 0.368, 7.993], [8.024, 10.09, 8.737], [1.482, 6.531, 11.182], [4.347, 7.198, 13.451], [4.524, 2.376, 6.304], [1.084, 0.961, 6.072], [5.212, 10.276, 5.987], [9.383, 9.387, 6.184], [7.392, 9.381, 11.731], [6.289, 3.534, 12.866], [5.045, 6.262, 16.657], [1.238, 4.073, 6.17], [2.177, 0.593, 8.782], [4.113, 4.438, 7.961], [7.879, 8.451, 18.106], [6.049, 7.687, 5.973], [2.159, 7.969, 11.494], [2.629, 0.649, 5.591], [8.079, 9.409, 10.223], [7.831, 3.327, 12.358], [6.734, 9.429, 7.974], [9.28, 9.691, 7.789], [1.032, 0.646, 7.66], [7.797, 3.95, 8.648], [1.219, 2.925, 11.698], [10.377, 6.647, 11.526], [10.432, 10.447, 5.49], [4.257, 4.004, 6.403], [8.571, 9.418, 12.874], [8.718, 4.7, 12.3], [3.018, 10.375, 13.966], [1.844, 9.927, 9.846], [0.467, 5.274, 8.802], [1.875, 9.547, 11.406], [6.411, 0.128, 11.827], [2.993, 10.303, 12.32], [6.55, 6.152, 6.287], [6.251, 10.19, 23.504], [8.717, 8.771, 22.162], [3.702, 10.313, 23.618], [10.121, 10.404, 14.695], [4.57, 10.44, 14.367], [0.982, 1.571, 21.589], [3.704, 7.482, 17.805], [0.724, 10.341, 23.66], [10.553, 1.767, 23.308], [6.435, 5.984, 14.029], [0.924, 8.528, 21.54], [6.851, 4.869, 18.388], [10.32, 5.104, 23.175], [10.392, 2.913, 15.281], [11.041, 1.553, 17.607], [10.366, 10.458, 19.57], [6.089, 5.288, 21.47], [0.976, 5.357, 21.42], [3.813, 6.971, 23.545], [8.741, 4.919, 21.991], [6.708, 2.885, 17.603], [1.317, 3.43, 23.454], [9.186, 6.796, 23.635], [7.473, 10.375, 21.934], [6.528, 1.366, 14.902], [10.434, 6.995, 18.951], [5.125, 8.956, 17.414], [5.918, 10.196, 15.941], [6.281, 1.714, 21.699], [6.203, 8.843, 19.355], [4.956, 8.653, 23.056], [2.646, 3.426, 21.928], [8.822, 10.402, 18.324], [3.469, 8.68, 21.642], [2.358, 10.376, 22.011], [10.258, 9.241, 17.3], [5.008, 1.467, 23.308], [1.446, 1.472, 19.436], [2.316, 7.117, 19.653], [10.378, 8.446, 23.212], [1.126, 6.856, 23.516], [6.164, 8.712, 21.408], [3.546, 5.218, 21.701], [1.856, 3.402, 20.001], [6.534, 2.157, 24.316], [5.264, 5.135, 19.632], [7.672, 6.988, 20.15], [9.404, 3.376, 24.016], [7.682, 6.745, 22.118], [1.279, 5.264, 19.226], [8.792, 1.286, 22.587], [3.155, 1.56, 18.342], [5.076, 5.354, 23.21], [8.589, 6.324, 18.59], [5.432, 3.728, 16.277], [5.005, 10.49, 19.653], [5.1, 7.099, 19.337], [4.232, 3.431, 23.379], [2.258, 10.271, 20.029], [1.328, 4.299, 17.372], [9.727, 4.596, 18.777], [6.305, 7.183, 23.492], [3.486, 1.562, 21.787], [2.44, 6.88, 21.947], [10.061, 3.316, 17.186], [7.617, 10.311, 19.881], [6.764, 4.709, 23.996], [5.304, 2.853, 19.21], [6.631, 5.355, 15.948], [3.484, 5.166, 18.687], [1.012, 8.733, 19.234], [7.593, 3.224, 23.077], [0.486, 9.856, 12.153], [2.305, 9.015, 17.711], [5.533, 1.473, 13.064], [8.299, 6.346, 16.55], [8.782, 8.35, 15.811], [10.435, 7.937, 14.116], [2.332, 9.143, 14.73], [4.46, 4.917, 12.761], [3.077, 4.55, 14.472], [1.298, 10.362, 16.313], [8.63, 1.57, 15.051], [2.542, 6.605, 16.388], [2.196, 6.989, 14.286], [7.9, 10.322, 16.351], [2.27, 1.15, 14.644], [8.493, 1.909, 17.925], [1.516, 3.053, 13.824], [3.409, 4.604, 16.605], [5.62, 1.14, 17.438], [8.047, 3.687, 16.23]]}, "run_times": ["melt and quench of 2 cells with the learned potential PET-MAD, 64 runs (164 atoms): 2,868 to 4,470 s each on 4 vCPUs (AMD EPYC, Intel Xeon).", "r²SCAN relaxation in VASP, 128 runs (164 atoms): 917 to 5,126 s each on 16 vCPUs (AMD EPYC, Intel Xeon).", "HSE06 single point in VASP, 4 runs (164 atoms): 1,371 to 2,022 s each on 16 vCPUs (AMD EPYC, Intel Xeon)."]}